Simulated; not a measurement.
{"formula": "Ca2WO5", "space_group": "Pnma", "property": "refractive index and optical absorption", "method": {"name": "r²SCAN by independent particles, moved to HSE06's gap, without excitons, local fields, phonons or spin–orbit coupling", "program": "dft", "known_error": "In our tests on 54 crystals with direct gaps over 1.2 eV, it missed the refractive index measured below the gap by 3% on average, while Abbe numbers were about a quarter too high, and absorption near the edge was often only half the measured."}, "notes": ["If p, d or f levels of W form a band edge, spin–orbit coupling mixes them, which can brighten a weak or forbidden transition, though not one that parity forbids, and can shrink the spread between polarisations.", "The onsets share the error of HSE06's gap. In our tests on 35 oxides of early transition metals to which it gave over 4 eV, HSE06's gap was always wider than the measured one, mostly an edge of absorption, by 1.0 eV on average.", "The remaining notes are on the crystal's structure and ground state.", "In a wide-gap oxide of Ti, V, Nb, Ta, Mo or W, the gap in r²SCAN is typically 0 to 15% below the measured edge of absorption, by our tests."], "caution": "The crystal's structure or ground state is in some doubt; see the notes after the results.", "structure": {"cell": {"a": 7.153, "b": 5.38, "c": 10.521}, "sites": [["Ca", "4c", 0.001, 0.25, 0.2317], ["Ca", "4c", 0.1579, 0.25, 0.5799], ["W", "4c", 0.1886, 0.25, 0.9384], ["O", "4a", 0, 0, 0], ["O", "4c", 0.062, 0.25, 0.7858], ["O", "4c", 0.2712, 0.25, 0.1181], ["O", "8d", 0.1469, 0.4996, 0.3985]], "relaxed_in": "r²SCAN", "starting_structure": "a calculated one from the Alexandria database"}, "values": {"refractive_index_at_long_wavelengths": 2.08, "electronic_permittivity": 4.32, "refractive_index_at_589_nm": 2.14, "refractive_index_at_589_nm_by_polarisation": {"along a": 2.13, "along b": 2.15, "along c": 2.14}, "birefringence_at_long_wavelengths": 0.008, "birefringence_at_589_nm": 0.012, "abbe_number": 25, "onset_of_direct_absorption_at_1_per_μm_eV": 4.23, "onset_above_band_gap_eV": 0.07, "onset_of_direct_absorption_at_10_per_μm_eV": 4.78, "direct_absorption_at_589_nm_per_μm": 0, "efficiency_of_an_ideal_solar_cell_0.5_μm_thick_by_direct_absorption_percent": 0.0}, "ground_state": {"method": "r²SCAN", "program": "dft", "energy_above_hull_meV_per_atom": 68, "magnetic_order": "none"}, "notes_on_the_results": {"notes": ["Every transition is moved up by 1.00 eV, which makes the least direct gap 4.19 eV, as in HSE06. The band gap in HSE06 is 4.15 eV, and without phonons nothing is absorbed between the two.", "The transition across r²SCAN's least direct gap, at Γ, is weak: its Kane energy 2|p|²/m is 0.23 eV, as a mean over polarisations (0.00 along a, 0.70 along b and 0.00 along c). That is summed over the 2 transitions within about 0.03 eV of the lowest. The first transition at that point whose mean Kane energy is 1 eV or more lies 0.51 eV higher.", "Some polarisation reaches 1 per μm at 4.21 eV, and at 4.45 eV all of them do, a spread of 0.24 eV. By axis, it is first reached at 4.33 eV along a, 4.21 eV along b and 4.45 eV along c.", "Up to 11 eV, the mean ε₂, smoothed by 0.1 eV, has peaks of 7.7 at 6.2 eV and 5.3 at 9.4 eV.", "The remaining notes are on the crystal's structure and ground state.", "Another structure of this formula, one from the Materials Project in space group P2_1/c, lies 27 meV per atom below the crystal."]}, "run_times": {"this_property": ["HSE06 single point with band energies (32 atoms, 18 k-points, bands at 6 k-points): 31 s on 16 vCPUs (AMD EPYC).", "r²SCAN single point with independent-particle optics (32 atoms, 48 k-points, 24-point k-mesh for the optics, 278 bands, k·p interpolation between the k-points): 2.6 min on 4 vCPUs (AMD EPYC).", "r²SCAN single point with independent-particle optics (32 atoms, 48 k-points, 1 k-point for the optics, 109 empty bands): 48 s on 4 vCPUs (AMD EPYC).", "Together these used 22 vCPU-minutes."]}}